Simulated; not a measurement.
{"formula": "GeSi2O6", "space_group": "C2/c", "property": "phonon spectrum", "method": {"name": "harmonic phonons by finite displacements in r²SCAN", "program": "The DFT code for the forces and phonopy 4.13 for the interpolation, with our own scripts for the force constants and sums", "known_error": "In our tests of r²SCAN on insulators without moments, the highest optical frequency at Γ, without any longitudinal shift, was typically 1.3% from the measured one (91 crystals) and the entropy at 298 K 1.2% (62), with nine in ten within about 6 and 4%, but one soft polar mode was 30% too low."}, "notes": ["The force constants are from frozen waves at 6 distinct wavevectors, on a superlattice that is at least 10 Å across.", "The LO–TO splitting is from Born charges and ε∞ found by perturbation theory with r²SCAN.", "The optical frequencies at Γ are without the shift of the longitudinal modes.", "The sums over the modes are given whether or not the crystal survives to each temperature, and leave out anharmonicity and thermal expansion.", "An instability between the calculated wavevectors could be missed, as could a weak one to a uniform strain.", "The Debye temperature is that of a Debye spectrum with the same mean frequency, and can lie far from the usual one, which rests on the sound waves.", "Wavevectors q are in the reciprocal axes of the conventional cell.", "The remaining notes are on the crystal's structure and ground state.", "The gap in r²SCAN is typically 20 to 30% too narrow, by our tests."], "caution": "Some of these results are doubtful; see the notes after them.", "structure": {"cell": {"a": 10.458, "b": 10.718, "c": 5.202, "beta": 120.38}, "sites": [["Ge", "4e", 0, 0.2088, 0.25], ["Si", "8f", 0.2117, 0.4201, 0.2928], ["O", "8f", 0.1145, 0.1161, 0.5543], ["O", "8f", 0.1092, 0.297, 0.1539], ["O", "8f", 0.1745, 0.4807, 0.5319]], "relaxed_in": "r²SCAN", "starting_structure": "a calculated one from the Alexandria database"}, "values": {"has_imaginary_modes": false, "highest_frequency_cm-1": 1216, "optical_frequencies_at_gamma_cm-1": [55, 76, 89, 97, 109, 126, 162, 172, 206, 219, 220, 249, 268, 287, 299, 302, 316, 331, 333, 336, 355, 382, 403, 405, 420, 423, 436, 493, 498, 590, 600, 615, 668, 671, 678, 702, 711, 784, 788, 969, 972, 975, 980, 992, 1051, 1083, 1092, 1096, 1111, 1152, 1160], "highest_longitudinal_frequency_at_gamma_cm-1": 1216, "frequencies_at_zone_boundary_cm-1": {"q = (1/2, 1/2, 1/2)": [30, 56, 65, 88, 121, 121, 167, 167, 177, 190, 201, 214, 218, 260, 273, 276, 287, 288, 294, 300, 306, 323, 345, 356, 380, 388, 409, 417, 431, 436, 516, 536, 550, 571, 608, 666, 674, 690, 729, 744, 746, 756, 975, 978, 988, 996, 996, 1004, 1068, 1107, 1154, 1158, 1171, 1186], "q = (1, 0, 0)": [46, 72, 74, 85, 111, 125, 128, 133, 166, 168, 181, 195, 205, 207, 222, 248, 248, 266, 314, 319, 323, 343, 365, 379, 391, 414, 414, 421, 435, 441, 488, 496, 571, 603, 631, 665, 666, 669, 711, 716, 785, 791, 972, 977, 985, 990, 1047, 1051, 1077, 1092, 1095, 1141, 1150, 1208], "q = (0, 0, 1/2)": [48, 48, 93, 93, 117, 117, 142, 142, 190, 190, 227, 227, 241, 241, 273, 273, 284, 284, 296, 296, 307, 307, 351, 351, 384, 384, 412, 412, 439, 439, 522, 522, 561, 561, 641, 641, 680, 680, 736, 736, 754, 754, 981, 981, 988, 988, 1004, 1004, 1085, 1085, 1159, 1159, 1176, 1176], "q = (1/2, 1/2, 0)": [55, 55, 59, 68, 75, 102, 122, 138, 146, 153, 171, 190, 208, 229, 245, 250, 283, 290, 304, 320, 331, 332, 349, 357, 387, 410, 418, 422, 433, 448, 487, 497, 585, 593, 640, 651, 669, 683, 702, 719, 784, 790, 969, 975, 984, 986, 1049, 1076, 1087, 1091, 1095, 1105, 1173, 1189], "q = (1, 0, 1/2)": [62, 62, 84, 84, 117, 117, 158, 158, 177, 177, 208, 208, 230, 230, 284, 284, 293, 293, 300, 300, 323, 323, 345, 345, 388, 388, 419, 419, 424, 424, 516, 516, 566, 566, 643, 643, 674, 674, 730, 730, 761, 761, 983, 983, 986, 986, 1001, 1001, 1087, 1087, 1157, 1157, 1179, 1179]}, "dispersion_cm-1": {"(ζ, 0, 0)": {"ζ = 0": [0, 0, 0, 55, 76, 89, 98, 109, 126, 162, 172, 206, 219, 220, 249, 281, 287, 299, 316, 319, 331, 336, 349, 355, 382, 403, 420, 422, 423, 436, 496, 498, 590, 600, 615, 668, 671, 680, 710, 711, 784, 788, 969, 972, 980, 992, 1050, 1083, 1091, 1096, 1111, 1126, 1152, 1160], "ζ = 1/2*": [39, 64, 84, 89, 90, 106, 119, 130, 130, 132, 175, 192, 209, 222, 242, 269, 273, 287, 315, 324, 330, 341, 341, 371, 380, 409, 412, 420, 433, 438, 493, 499, 579, 597, 644, 647, 664, 684, 704, 719, 784, 790, 969, 979, 985, 988, 1049, 1078, 1079, 1092, 1095, 1134, 1150, 1186], "ζ = 1": [46, 72, 74, 85, 111, 125, 128, 133, 166, 168, 181, 195, 205, 207, 222, 248, 248, 266, 314, 319, 323, 343, 365, 379, 391, 414, 414, 421, 435, 441, 488, 496, 571, 603, 631, 665, 666, 669, 711, 716, 785, 791, 972, 977, 985, 990, 1047, 1051, 1077, 1092, 1095, 1141, 1150, 1208]}, "(0, ζ, 0)": {"ζ = 0": [0, 0, 0, 55, 76, 89, 97, 109, 126, 162, 172, 206, 220, 224, 249, 268, 287, 299, 302, 316, 331, 333, 336, 368, 403, 405, 409, 420, 436, 443, 493, 498, 592, 612, 615, 668, 671, 678, 702, 711, 784, 788, 969, 975, 980, 992, 1046, 1051, 1083, 1092, 1096, 1115, 1160, 1216], "ζ = 1/2*": [39, 59, 65, 69, 88, 89, 112, 129, 141, 151, 187, 203, 203, 222, 238, 264, 266, 280, 304, 319, 332, 339, 343, 377, 401, 407, 411, 427, 431, 446, 488, 495, 580, 609, 621, 665, 672, 675, 707, 713, 785, 789, 973, 977, 978, 990, 1048, 1049, 1081, 1092, 1096, 1128, 1156, 1212], "ζ = 1": [46, 72, 74, 85, 111, 125, 128, 133, 166, 168, 181, 195, 205, 207, 222, 248, 248, 266, 314, 319, 323, 343, 365, 379, 391, 414, 414, 421, 435, 441, 488, 496, 571, 603, 631, 665, 666, 669, 711, 716, 785, 791, 972, 977, 985, 990, 1047, 1051, 1077, 1092, 1095, 1141, 1150, 1208]}, "(0, 0, ζ)": {"ζ = 0": [0, 0, 0, 55, 76, 89, 98, 109, 126, 162, 173, 206, 219, 220, 249, 273, 287, 299, 307, 316, 331, 336, 347, 355, 382, 403, 405, 420, 423, 436, 498, 529, 590, 600, 615, 668, 671, 681, 709, 711, 784, 788, 969, 972, 980, 992, 1000, 1057, 1083, 1096, 1111, 1152, 1160, 1191], "ζ = 1/4*": [39, 41, 52, 65, 99, 121, 145, 147, 170, 179, 193, 196, 214, 240, 245, 269, 279, 283, 290, 306, 327, 338, 339, 356, 382, 402, 408, 418, 433, 433, 498, 541, 570, 578, 620, 659, 675, 682, 707, 728, 770, 785, 973, 980, 980, 993, 997, 1033, 1081, 1100, 1124, 1160, 1168, 1186], "ζ = 1/2": [48, 48, 93, 93, 117, 117, 142, 142, 190, 190, 227, 227, 241, 241, 273, 273, 284, 284, 296, 296, 307, 307, 351, 351, 384, 384, 412, 412, 439, 439, 522, 522, 561, 561, 641, 641, 680, 680, 736, 736, 754, 754, 981, 981, 988, 988, 1004, 1004, 1085, 1085, 1159, 1159, 1176, 1176]}}, "density_of_states": {"bin_width_cm-1": 100, "percent_of_modes": [8, 12, 14, 12, 10, 6, 8, 7, 0, 8, 6, 8, 0]}, "mean_frequency_cm-1": 520, "mean_frequency_by_element_cm-1": {"Ge": 303, "Si": 604, "O": 528}, "debye_temperature_of_the_mean_frequency_K": 997, "widest_gap_cm-1": 176, "branch_groups": [{"branches": 30, "range_cm-1": [0, 450], "kinetic_energy_percent": {"O": 70, "Ge": 15, "Si": 15}}, {"branches": 8, "range_cm-1": [484, 690], "kinetic_energy_percent": {"O": 57, "Si": 31, "Ge": 12}}, {"branches": 4, "range_cm-1": [697, 792], "kinetic_energy_percent": {"Si": 65, "O": 29}}, {"branches": 12, "range_cm-1": [968, 1216], "kinetic_energy_percent": {"O": 78, "Si": 21}}], "zero_point_energy_meV_per_atom": 96.7, "vibrational_free_energy_meV_per_atom": {"50 K": 96, "100 K": 95, "200 K": 87, "298 K": 74, "600 K": 3, "1000 K": -141}, "vibrational_entropy_J_per_K_mol_atoms": {"50 K": 1.4, "100 K": 4.2, "200 K": 10.3, "298 K": 15.8, "600 K": 28.8, "1000 K": 40.2}, "isochoric_heat_capacity_J_per_K_mol_atoms": {"50 K": 2.5, "100 K": 6.1, "200 K": 11.8, "298 K": 15.6, "600 K": 21.2, "1000 K": 23.4}, "isochoric_specific_heat_at_298_K_J_per_g_K": 0.623, "mean_on_site_force_constant_N_per_m": {"Ge": 640, "Si": 772, "O": 383}, "rms_displacement_along_one_axis_at_298_K_Å": null, "rms_displacement_along_one_axis_at_0_K_Å": null, "rms_displacement_by_axis_at_298_K_Å": null}, "ground_state": {"method": "r²SCAN", "program": "dft", "energy_above_hull_meV_per_atom": 42, "magnetic_order": "none"}, "notes_on_the_results": {"notes": ["No mode is imaginary at the wavevectors that were calculated. Between them the interpolation dips to 20i cm⁻¹ in a few modes, which is probably its own error. Calculated directly at q = (1/4, 0, −1/4), where it gave 14i, the lowest mode is 35 cm⁻¹.", "The zone's boundary is listed only where a wave doubles the cell. The softest mode there has 44% of its kinetic energy on O, 41% on Ge and 15% on Si.", "The displacements are unsettled and may be far off, and the sums at 50 to 200 K are less sure than the rest, since they rest on the longest waves, which the interpolation makes too soft.", "The dispersion's lines are in the reciprocal axes of the conventional cell, and run from Γ up to the wave that doubles the primitive cell. A point with * is interpolated, which is least sure for the lowest branches, and can make a real mode imaginary. At ζ = 0 the longitudinal modes have their shift for that direction. Here the interpolation may well make the lowest modes too soft.", "The remaining notes are on the crystal's structure and ground state.", "The crystal's relaxation moved far from the starting structure."]}, "run_times": {"this_property": ["r²SCAN single point, 30 runs (18 atoms): from 18 s (64 k-points) to 41 s (72 k-points) on 4 vCPUs (AMD EPYC), summing to 11 min.", "r²SCAN single point, 110 runs: from 11 s (36 atoms, 32 k-points) to 2.2 min (144 atoms, 9 k-points) on 16 vCPUs, summing to 40 min.", "r²SCAN DFPT permittivity and Born charges with their ground state (18 atoms, 45 k-points, further k-points of its own for the field's response): 19 s on 16 vCPUs (AMD EPYC).", "phonopy, phonon spectrum and thermal properties from given force constants (18 atoms): 6 s on 4 vCPUs (AMD EPYC).", "phonopy, phonon density of states from given force constants (18 atoms): 3 s on 4 vCPUs (AMD EPYC).", "phonopy, phonon dispersion from given force constants (18 atoms): 2 s on 4 vCPUs (AMD EPYC).", "Together these used 11 vCPU-hours."]}}